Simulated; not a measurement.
{"formula": "Y5Au4Al", "space_group": "P4/mmm", "property": "Bader charges", "method": {"name": "r²SCAN, with Bader's analysis of the density", "program": "our DFT code", "known_error": "In our tests on over 100 crystals, our DFT code's and VASP's mean charges of an element differed by 0.01 e in the median, and by about 0.3 e at most, in perchlorates, where our DFT code's match a calculation with all the electrons."}, "notes": ["Sites are numbered by element in the order of the structure's list, and are given only where an element's atoms differ by 0.05 e or more.", "A Bader charge is not an oxidation state: in a salt it's usually smaller, and in an alloy it also counts how the atoms share the space.", "Our own script averages the atoms' charges, and gives any maximum of the density on a bond between two like atoms of a non-metal or metalloid to those atoms.", "Electrons between the atoms, as in an electride, count as an atom's unless the density has a maximum there.", "The values leave out spin–orbit coupling."], "structure": {"cell": {"a": 3.586, "c": 18.014}, "sites": [["Y", "1a", 0, 0, 0], ["Y", "2g", 0, 0, 0.1989], ["Y", "2g", 0, 0, 0.3973], ["Au", "2h", 0.5, 0.5, 0.0985], ["Au", "2h", 0.5, 0.5, 0.3012], ["Al", "1d", 0.5, 0.5, 0.5]], "relaxed_in": "r²SCAN", "starting_structure": "a calculated one from the Alexandria database"}, "values": {"mean_charges_e": {"Y": 1.67, "Au": -1.75, "Al": -1.34}, "charges_of_unlike_sites_e": {"Y1": 1.73, "Y2": 1.74, "Y3": 1.56}, "mean_basin_volumes_Å3": {"Y": 16.0, "Au": 30.6, "Al": 29.2}}, "ground_state": {"method": "r²SCAN", "program": "our DFT code", "energy_above_hull_meV_per_atom": 44, "magnetic_order": "none"}, "run_times": {"this_property": ["Our DFT code, r²SCAN single point with Bader charges (10 atoms, 392 k-points): 32 s on 4 vCPUs (AMD EPYC)."]}}